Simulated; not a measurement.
{"compound": "Sc(iPr-guan)3", "formula": "C27H60N9Sc", "g_per_mol": 555.8, "ligands_with_charges_guessed_from_their_bond_lengths": {"iPr-guan": "CC(C)N=C(N(C)C)[N-]C(C)C, bound by 2 N"}, "crystal": "The start is a measured structure (at 113 K, Milanov et al., 2012, doi:10.1039/c2dt31219k; COD 7020314). As it's used here, it's in P-1 and is made of molecules, with 2 C27H60N9Sc in a primitive cell.", "method": "Plane-wave PAW DFT in VASP 6.6.1, at 520 eV, without spin–orbit coupling. rev-vdW-DF2 relaxed the crystal, with its cell and in its starting symmetry unless a mode at Γ proved clearly unstable, and the free molecule. r²SCAN-D4, r²SCAN+rVV10 and, in all but the dearest crystals, PBE0-D4 are single points on those structures. The compound is taken to stay this crystal and to evaporate whole: melting, other crystal forms, the loss of a ligand and decomposition weren't calculated, so a value doesn't show that it can be sublimed. Each molecule is in a cube that keeps it over 9 Å from its images, with a dipole correction. The crystal's k-mesh is 2×2×1 for its energies, in a primitive cell of 10.6×11.0×16.1 Å, and repeats over at least 10.5 Å for its relaxation. PBE0's exact exchange is cut off at 7 Å in both phases. No larger or smaller molecule was tried in the vapour. Every method shares rev-vdW-DF2's harmonic vibrations. The crystal has no thermal expansion or disorder, which overstates the entropy of sublimation and the pressure. The gas is ideal, with one conformer and any mirror image. Above its melting point the real pressure is the liquid's, which is lower. The vibrations come from finite differences, of 0.015 Å in the gas and 0.015 Å in the crystal, in a cell of 194 atoms at one k-point, with Phonopy and no dipole–dipole correction. Imaginary modes count as real, and none as under 8 cm⁻¹. By our own approximation, each group that can turn has a weak further spring, so that its entropy tends to a free rotor's and doesn't grow without limit.", "known_errors": ["In a check against measurements, rev-vdW-DF2 met our marks for enthalpies and temperatures, but missed our mark for changes between like compounds. They're mostly halides, carbonyls, cyclopentadienyls and β-diketonates, with no amide or alkoxide. Some vibrations, single points and gases' shapes were redone after its first scores.", "On 69 measured crystals the enthalpy's mean error was 13% in rev-vdW-DF2, 13% in r²SCAN-D4, 19% in r²SCAN+rVV10 and 11% in PBE0-D4, with biases of +8%, +3%, +17% and +3%. Part of that is the measurements', as two of one compound differ by 13% on average, in the 39 that have several. In rev-vdW-DF2 the change between 92 like pairs was off by 14 kJ/mol (81% of its mean size), with the right sign in 40 of the 53 changes of 10 kJ/mol or more.", "On 29, the kelvins at which a measured pressure is reached were off by 8%, 12%, 8% and 12%, in that order of methods, and the pressures by a mean 1.0, 1.6, 1.0 and 1.7 powers of ten. For the 16 metal-organics, hypothetical packings included, log10 of the calculated pressure over the measured one averaged +1.2, +1.9, +0.1 and +2.4, and 9 M(acac)3's entropies of sublimation were 12 to 20% too high, which r²SCAN+rVV10's high enthalpies offset.", "Hypothetical packings were off by 24% in 25 enthalpies and 15% in 6 temperatures, in rev-vdW-DF2. The worst temperature, ZrBr4's, was off by -44%.", "A second DFT program, our DFT code, repeated 44 early crystals' static energies on the same structures. It differed by a mean 1.5% in r²SCAN+rVV10, but was always lower in rev-vdW-DF2: by 4 to 7% for compounds with carbon, and by up to 18% for halides.", "In small crystals, 680 eV (six tested) or finer grids (five) moved the static energies by 0.6% at most. Another 3 Å on the least vacuum and the mesh's least repeat (eleven) moved them by up to 0.3%, or 2% in SbI3. A larger cell for the vibrations moved six crystals' entropies by up to 1.6%, and their lowest optical modes by up to 7%, but in 39 whose first cell had forces of over 0.04 eV/Å it moved the entropy by up to 6%, and in 17 of those a low mode by 10 to 58%. ", "For a random 30 early molecules of over 35 atoms, a longer search of the gas's shapes, from another seed, gained at most 0.6 kJ/mol (0.3% of the static energy). "], "spin": {"net_unpaired_electrons": "0", "about": "No other spin of the crystal's own molecule was calculated."}, "sublimation": [{"change": "Sc(iPr-guan)3, crystal → Sc(iPr-guan)3, gas", "static_energy_kJ_per_mol": {"rev-vdW-DF2": 150.5, "r²SCAN-D4": 132.7, "r²SCAN+rVV10": 158.8, "PBE0-D4": 120.5, "range": "38.3 kJ/mol, 27% of their mean size"}, "enthalpy_at_298_K_kJ_per_mol": {"rev-vdW-DF2": 147.2, "r²SCAN-D4": 129.4, "r²SCAN+rVV10": 155.5, "PBE0-D4": 117.1, "range": "38.4 kJ/mol, 28% of their mean size"}, "entropy_at_298_K_and_1_bar_J_per_mol_K": 244, "zero_point_change_kJ_per_mol": -3.7}], "vapour_pressure_over_the_crystal": {"°C": [25, 175, 225, 275], "log10_Pa": {"r²SCAN-D4": [-4.9, 2.6, 4.1, 5.3], "r²SCAN+rVV10": [-9.5, -0.4, 1.4, 2.8], "PBE0-D4": [-2.8, 4.1, 5.4, 6.5]}, "K_at_which_it_is_133_Pa_(1_Torr)": {"rev-vdW-DF2": 494, "r²SCAN-D4": 433, "r²SCAN+rVV10": 523, "PBE0-D4": 392, "range": "131 K, 28% of their mean size"}}, "parts_of_the_first_static_energy_kJ_per_mol": {"parting_the_rigid_molecules_in_rev-vdW-DF2": 157.5, "their_relaxing_in_the_gas_in_rev-vdW-DF2": -7.0, "the_D4_term_of_r²SCAN-D4": 98.4, "the_D4_term_of_PBE0-D4": 149.5}, "in_rev-vdW-DF2": {"mean_bonds_Å": {"measured": {"Sc–N": 2.215}, "relaxed_crystal": {"Sc–N": 2.232}, "gas": {"Sc–N": 2.23}}, "crystal": {"density_g_per_cm3": 1.112, "short_contacts_between_molecules_Å": {"H···H": 2.12, "C···H": 2.78, "C···C": 3.61}, "lowest_optical_modes_at_Γ_cm-1": "30 31 32 36 41 41 44 49 51 52 52 56", "space_group": "P-1", "hall_symbol": "-P 1", "cell_Å_and_degrees": [10.558, 10.97, 16.064, 91.342, 96.539, 115.695], "fractional_sites": "Sc 0.6817 0.8741 0.7453; N 0.7822 0.6591 0.9207; N 0.3109 0.6878 0.5886; N 0.9393 0.2707 0.7243; N 0.7484 0.7114 0.7771; N 0.7186 0.8369 0.8796; N 0.5668 0.7968 0.6160; N 0.4453 0.7732 0.7259; N 0.7257 0.0926 0.7600; N 0.8867 0.0328 0.7132; C 0.6980 0.6087 0.9882; C 0.8961 0.6195 0.9185; C 0.2897 0.5920 0.5189; C 0.1913 0.7172 0.5963; C 0.9844 0.3684 0.7968; C 0.0182 0.3153 0.6540; C 0.8527 0.6040 0.6886; C 0.5888 0.5045 0.6848; C 0.6268 0.9013 0.9996; C 0.8659 0.0544 0.9634; C 0.6747 0.9817 0.5244; C 0.6643 0.7520 0.4931; C 0.2850 0.7867 0.8217; C 0.3717 0.6077 0.8326; C 0.5110 0.1131 0.7009; C 0.6239 0.2059 0.8481; C 0.0878 0.0097 0.7935; C 0.0502 0.9866 0.6350; C 0.7324 0.5814 0.7405; C 0.7572 0.9062 0.9639; C 0.5885 0.8286 0.5293; C 0.3285 0.6934 0.7720; C 0.6523 0.1792 0.7595; C 0.0344 0.0572 0.7137; C 0.7507 0.7349 0.8599; C 0.4390 0.7518 0.6424; C 0.8525 0.1332 0.7328; H 0.6080 0.6344 0.9814; H 0.6553 0.4967 0.9860; H 0.7605 0.6505 0.0511; H 0.9578 0.6670 0.8678; H 0.8565 0.5080 0.9090; H 0.9685 0.6546 0.9787; H 0.3813 0.5691 0.5206; H 0.2733 0.6302 0.4572; H 0.1944 0.4956 0.5230; H 0.2204 0.7989 0.6459; H 0.0974 0.6274 0.6108; H 0.1602 0.7517 0.5365; H 0.9187 0.3238 0.8463; H 0.9759 0.4621 0.7807; H 0.0964 0.3968 0.8224; H 0.1347 0.3552 0.6720; H 0.9984 0.3979 0.6259; H 0.9828 0.2309 0.6053; H 0.9577 0.6633 0.7258; H 0.8442 0.6605 0.6340; H 0.8468 0.5062 0.6648; H 0.5005 0.4760 0.7223; H 0.5821 0.4108 0.6537; H 0.5752 0.5691 0.6365; H 0.5461 0.7966 0.0031; H 0.5769 0.9532 0.9595; H 0.6577 0.9532 0.0633; H 0.9640 0.0610 0.9423; H 0.8221 0.1073 0.9201; H 0.8929 0.1061 0.0271; H 0.6900 0.0047 0.4589; H 0.6200 0.0383 0.5479; H 0.7792 0.0172 0.5629; H 0.6031 0.6414 0.4939; H 0.7688 0.7823 0.5309; H 0.6812 0.7749 0.4276; H 0.2474 0.8461 0.7802; H 0.3767 0.8585 0.8658; H 0.1998 0.7277 0.8588; H 0.3841 0.5262 0.7984; H 0.2913 0.5611 0.8748; H 0.4736 0.6731 0.8709; H 0.5287 0.1023 0.6355; H 0.4520 0.1749 0.7033; H 0.4456 0.0110 0.7196; H 0.7221 0.2549 0.8931; H 0.5557 0.1093 0.8723; H 0.5688 0.2715 0.8470; H 0.0831 0.0660 0.8497; H 0.1990 0.0279 0.7931; H 0.0217 0.9006 0.7980; H 0.9814 0.8766 0.6322; H 0.0198 0.0254 0.5773; H 0.1606 0.0020 0.6357; H 0.7364 0.5157 0.7909; H 0.8070 0.8565 0.0064; H 0.4850 0.7982 0.4899; H 0.2356 0.6231 0.7276; H 0.7187 0.2776 0.7357; H 0.1037 0.1671 0.7144"}, "gas": {"Sc(iPr-guan)3": {"search": "The learned potential OrbMol-v2 relaxed 40 shaken starts, with any groups turned, and no other isomer tried. DFT relaxed the shape that it has in the crystal's start, and the potential's lowest. They ended within 0.3 kJ/mol.", "ligand_atoms_at_bonding_distance": "Sc has 6 N", "dipole_D": 0.01, "symmetry_within_0.3_Å": {"symmetry_number": 6, "is_chiral": true}, "lowest_modes_cm-1": "36 36 46 54 56 56 65 65 73 75 75 78", "structure_Å": "Sc 0.000 0.000 0.000; N -2.430 -2.881 1.482; N 0.541 0.333 -4.000; N 1.889 2.548 2.518; N -0.425 -2.160 0.360; N -1.883 -0.576 1.048; N 1.332 -0.165 -1.781; N -0.819 0.482 -2.018; N 0.268 2.063 0.805; N 1.527 0.357 1.586; C -3.858 -2.875 1.248; C -1.923 -3.978 2.277; C 1.214 -0.689 -4.770; C 0.072 1.482 -4.744; C 1.166 3.512 3.318; C 3.328 2.549 2.671; C 1.179 -4.028 0.325; C -0.080 -3.388 -1.751; C -3.911 0.789 1.341; C -2.101 0.802 3.081; C 3.445 1.010 -1.290; C 3.450 -1.411 -1.956; C -2.842 1.786 -2.540; C -2.960 -0.711 -2.299; C 0.464 3.625 -1.094; C -1.311 3.946 0.652; C 1.231 -1.338 3.353; C 3.435 -1.082 2.179; C -0.141 -3.471 -0.221; C -2.827 -0.048 2.030; C 2.747 -0.061 -2.138; C -2.086 0.468 -2.747; C 0.118 3.457 0.391; C 2.190 -0.345 2.684; C -1.589 -1.885 0.969; C 0.354 0.218 -2.616; C 1.236 1.667 1.647; H -4.125 -2.041 0.588; H -4.163 -3.817 0.752; H -4.441 -2.786 2.186; H -2.095 -4.963 1.800; H -2.424 -3.991 3.265; H -0.846 -3.852 2.444; H 1.472 -1.536 -4.123; H 2.140 -0.316 -5.252; H 0.546 -1.060 -5.572; H -0.366 2.218 -4.059; H -0.686 1.212 -5.506; H 0.920 1.963 -5.269; H 0.087 3.384 3.173; H 1.437 4.557 3.070; H 1.389 3.354 4.392; H 3.645 2.296 3.702; H 3.732 3.552 2.433; H 3.778 1.828 1.978; H 1.161 -4.120 1.421; H 2.008 -3.354 0.057; H 1.393 -5.021 -0.102; H -1.057 -3.099 -2.166; H 0.205 -4.361 -2.184; H 0.659 -2.631 -2.054; H -3.451 1.644 0.823; H -4.631 1.182 2.077; H -4.467 0.201 0.594; H -1.399 0.188 3.663; H -1.529 1.600 2.585; H -2.821 1.259 3.780; H 4.525 1.039 -1.510; H 3.025 2.005 -1.496; H 3.302 0.791 -0.221; H 2.985 -2.199 -2.568; H 3.391 -1.725 -0.902; H 4.514 -1.340 -2.233; H -3.070 1.922 -1.472; H -3.793 1.784 -3.096; H -2.250 2.652 -2.872; H -2.479 -1.669 -2.546; H -3.943 -0.680 -2.797; H -3.109 -0.672 -1.210; H 1.522 3.386 -1.277; H 0.283 4.662 -1.422; H -0.152 2.944 -1.700; H -1.585 3.859 1.715; H -2.025 3.343 0.070; H -1.427 5.000 0.351; H 1.752 -1.918 4.134; H 0.828 -2.032 2.600; H 0.387 -0.811 3.821; H 3.147 -1.831 1.425; H 4.155 -0.393 1.710; H 3.944 -1.605 3.004; H -0.952 -4.177 0.035; H -3.315 -0.882 2.567; H 2.843 0.246 -3.196; H -1.894 0.339 -3.828; H 0.817 4.094 0.964; H 2.501 0.380 3.458"}}}, "run_times": ["r²SCAN single point on a molecule, to choose its spin, in VASP (97 atoms): 92 s on 32 vCPUs (AMD EPYC).", "rev-vdW-DF2 relaxation of a crystal and its cell in VASP (194 atoms): 1,099 s on 16 vCPUs (AMD EPYC).", "rev-vdW-DF2 force constants of a crystal by finite differences in VASP, 8 runs (194 atoms): 3,857 to 6,018 s each on 16 vCPUs (AMD EPYC).", "phonons and free energies from the force constants, in Phonopy (194 atoms): 5 s on 4 vCPUs (AMD EPYC).", "single points on a crystal, up to r²SCAN+rVV10, in VASP (194 atoms): 1,486 s on 16 vCPUs (Intel Xeon).", "single points on a crystal, up to PBE0, in VASP (194 atoms): 7,802 s on 16 vCPUs (Intel Xeon).", "rev-vdW-DF2 single point on a molecule in its crystal's shape, in VASP (97 atoms): 169 s on 32 vCPUs (AMD EPYC).", "a search of a molecule's shapes, with the learned potential OrbMol-v2 (97 atoms): 490 s on 8 vCPUs (Intel Xeon).", "rev-vdW-DF2 relaxation of a molecule in VASP, 2 runs (97 atoms): 758 to 1,555 s each on 32 vCPUs (AMD EPYC).", "rev-vdW-DF2 force constants of a molecule by finite differences in VASP, 6 runs (97 atoms): 1,244 to 2,201 s each on 32 vCPUs (AMD EPYC).", "single points on a molecule, up to r²SCAN+rVV10, in VASP (97 atoms): 551 s on 32 vCPUs (AMD EPYC).", "single points on a molecule, up to PBE0, in VASP (97 atoms): 526 s on 32 vCPUs (AMD EPYC)."]}